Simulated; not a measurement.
{"material": "amorphous SiO₂/largely crystalline HfO₂ with an oxide layer of 50% Ce and 50% Ti", "family": "dipole layers between amorphous silica and largely crystalline hafnia", "design": {"dopant": "Ti", "codopant": "Ce", "share": 50}, "added_cations_1e14_per_cm2": {"Ce": 3.63, "Ti": 3.63}, "method": "Learned potentials made this structure. NEP89 quenched the two films, and PET-MAD relaxed them, and then, with every mass set to 25 u, melted the middle of the stack at 5000 K, held it at 3200 K for 4.5 ps, cooled it to 1400 K in 9 ps and then to 100 K, and relaxed it. r²SCAN at 500 eV (PAW, Γ point, dipole correction) then relaxed it for up to 12 steps, towards 0.12 eV/Å. Atoms tagged 0 stayed where the potentials put them, and those tagged 2 moved as one body. The undoped stacks' and crystalline oxides' values were calculated beforehand in the DFT code, with the same PAW files. A threshold shift is the vacuum step of a blank, which is the same stack with a layer of HfO₂, less this stack's.", "check_against_measurements": "This method missed its check: for six elements, differences between mean shifts were 0.32 V off, where 0.25 was allowed and predicting no change gives 0.44. That supports a large change's direction, and not its size. The other quantities are unchecked. No measured shift was compared for Ce. Measured with Ti alone, in other stacks: about +0.25 V for 1 nm of its oxide (Maeng et al., Applied Physics Letters 96, 082905, 2010).", "limits": "There is no silicon channel, gate metal or fixed charge, and the layer was put at the interface by hand. The potentials have no explicit long-range electrostatics. PET-MAD's energies favour large dipoles more than r²SCAN's do, so it probably exaggerates differences between layers. The slab's free faces can set its gap. The melt's height is fixed by an assumed volume for each oxide, which the added thickness mostly repeats.", "note": "This is one small glass. Its step scatters from glass to glass by 0.6 to 1.2 V, depending on the layer, so only the mean of many is a prediction. A state's shares are as the DFT code divides it among the atoms, and another division would give other shares.", "zero_of_the_shifts": "The blank only adds HfO₂ to HfO₂, which should shift nothing, yet its vacuum step lies 0.26 ± 0.05 V from that of the stack with no layer, for an unknown cause. So the zero of these shifts is unsure by about that much, and those from the blank were mostly more negative than the measured ones.", "threshold_shift_of_all_cells_V": {"mean": -0.348, "standard_error": 0.055, "cells": 124, "mean_from_the_stack_with_no_layer": -0.085}, "r2SCAN": {"vacuum_step_hafnia_less_silica_eV": -1.454, "slab_gap_eV": 1.16, "highest_filled_state_shares": {"O": 0.94, "Si": 0.0, "Hf": 0.05, "Ce": 0.0, "Ti": 0.0}, "lowest_empty_state_shares": {"O": 0.04, "Si": 0.0, "Hf": 0.0, "Ce": 0.96, "Ti": 0.0}, "threshold_shift_V": -0.191, "largest_force_left_eV_per_angstrom": 0.346, "dopants": {"Ce": {"effective_coordination_number": 4.23, "oxygen_bond_angstrom": 2.154, "share_of_its_oxygens_on_Si": 0.31, "share_of_its_oxygens_on_Hf": 0.38}, "Ti": {"effective_coordination_number": 4.51, "oxygen_bond_angstrom": 1.888, "share_of_its_oxygens_on_Si": 0.13, "share_of_its_oxygens_on_Hf": 0.6}}, "Si_O_Si_bridges": 43, "oxygens_on_one_Si": 10, "O_O_bonds": 0}, "structure_from_the_learned_potentials": {"cell_angstrom": [10.5, 10.5, 29.0], "elements": "O O O O O O Si Si Si O O O Si O Si Si Si Si O O O O O Si O O O Si O O Si O O O Si O O O Si O O Si O O O O O Si Si O Si O O O O O Si O O Si O Si O Si Si Si O O Si O O O O Hf Hf O Hf Hf O O Hf O O O Hf O O O O O O O Hf O Hf O O O O O Hf Hf O O O Hf Hf Hf O Hf O Hf O O O Hf O Hf O O O O O Hf O O O O O Hf O O Hf O Hf O O O Hf O O Hf Hf O O O O Ce Ti O Ce O Ti Ti Ce O O O O O O O Ti O O O Ce O", "tags": "110011000000110100011000011101011011011011000001000010111000010101010111122221121222212121222121212221222112111121121212212111122212111111112212111111111111111111111111", "positions_angstrom": [[9.578, 6.243, 12.625], [3.087, 5.672, 10.637], [2.245, 6.961, 5.874], [9.739, 0.756, 5.087], [0.69, 1.467, 10.939], [7.117, 10.272, 10.083], [4.377, 3.445, 6.655], [8.325, 4.834, 6.436], [2.793, 5.748, 6.802], [3.972, 4.904, 6.023], [1.731, 2.239, 8.725], [9.006, 8.667, 5.415], [5.308, 3.179, 15.946], [4.37, 9.185, 12.611], [6.05, 4.673, 8.663], [8.049, 0.342, 11.314], [5.438, 9.182, 6.491], [8.047, 7.608, 6.212], [8.058, 1.578, 6.858], [2.788, 3.091, 11.166], [3.766, 8.05, 10.256], [2.16, 9.079, 7.624], [0.265, 2.458, 6.664], [9.608, 6.411, 8.446], [4.755, 3.789, 8.215], [6.957, 3.74, 9.601], [2.07, 0.997, 16.438], [0.596, 10.373, 11.021], [3.973, 8.956, 5.816], [7.825, 4.629, 11.792], [6.451, 1.424, 6.736], [8.157, 1.976, 11.186], [1.658, 5.037, 12.842], [10.213, 9.863, 7.294], [8.422, 6.136, 11.493], [0.828, 4.172, 10.42], [1.187, 9.284, 5.217], [5.481, 6.0, 9.438], [4.875, 2.906, 13.165], [9.506, 5.06, 7.548], [9.115, 6.23, 10.001], [2.14, 4.619, 11.38], [5.422, 9.258, 8.134], [1.712, 4.614, 7.274], [3.032, 2.526, 6.541], [6.487, 8.022, 6.085], [5.645, 2.652, 6.024], [3.938, 6.571, 9.614], [9.346, 2.083, 5.998], [3.34, 6.514, 8.115], [2.411, 8.58, 6.088], [6.914, 4.845, 7.282], [7.245, 9.671, 15.241], [8.411, 7.38, 7.821], [0.669, 9.509, 9.697], [9.538, 10.145, 11.454], [1.49, 2.669, 10.255], [0.404, 7.352, 8.218], [8.251, 6.157, 5.498], [1.647, 2.975, 7.296], [6.047, 0.08, 5.932], [3.673, 9.394, 11.164], [5.942, 1.275, 8.268], [7.196, 3.298, 11.129], [10.173, 9.781, 5.673], [5.733, 10.454, 9.214], [8.738, 3.546, 5.514], [4.457, 0.014, 10.248], [0.667, 8.96, 8.238], [5.817, 2.857, 11.847], [3.69, 3.276, 15.622], [7.349, 9.38, 18.04], [9.168, 1.596, 16.711], [2.141, 4.496, 22.38], [9.138, 4.49, 22.387], [0.389, 0.354, 22.089], [0.394, 7.079, 23.482], [7.438, 8.023, 19.741], [9.396, 6.982, 19.823], [7.392, 5.605, 22.102], [2.267, 2.911, 17.137], [7.392, 0.356, 22.096], [5.644, 5.936, 23.913], [0.374, 3.076, 21.898], [3.89, 1.826, 23.482], [3.213, 6.646, 15.196], [2.139, 0.686, 23.899], [5.713, 7.712, 15.869], [5.638, 3.124, 23.866], [7.23, 6.868, 17.91], [2.149, 8.379, 23.845], [3.908, 8.328, 21.893], [0.386, 1.828, 23.481], [4.048, 9.26, 18.224], [3.899, 7.082, 23.481], [9.704, 1.298, 13.826], [9.145, 8.377, 23.859], [8.97, 4.264, 15.076], [2.145, 5.94, 23.905], [2.133, 3.126, 23.848], [5.645, 9.741, 22.377], [0.318, 8.395, 19.86], [9.141, 0.681, 23.906], [3.894, 0.356, 22.087], [5.649, 8.378, 23.856], [7.464, 3.128, 19.758], [9.564, 3.825, 16.96], [5.644, 4.49, 22.389], [5.838, 9.557, 20.251], [5.67, 5.547, 18.191], [2.164, 4.282, 20.313], [2.628, 4.865, 14.563], [5.636, 0.681, 23.904], [1.72, 6.885, 19.655], [3.722, 4.068, 18.092], [7.388, 1.828, 23.489], [7.815, 3.938, 17.998], [9.14, 9.74, 22.38], [0.951, 9.365, 14.51], [9.147, 5.934, 23.91], [3.898, 3.077, 21.9], [5.776, 4.637, 16.419], [3.896, 5.603, 22.097], [2.3, 10.31, 18.049], [4.138, 4.322, 13.316], [5.697, 4.398, 19.977], [7.899, 1.302, 19.117], [9.132, 3.124, 23.864], [7.386, 3.074, 21.904], [2.143, 9.745, 22.373], [9.008, 9.484, 20.172], [0.391, 5.602, 22.096], [3.717, 7.833, 19.716], [2.266, 9.387, 20.164], [0.349, 5.134, 19.506], [9.146, 4.248, 20.3], [3.908, 9.512, 15.435], [5.57, 1.973, 19.96], [3.843, 3.154, 19.821], [1.24, 3.949, 15.769], [0.388, 8.327, 21.896], [7.397, 7.081, 23.488], [9.058, 0.095, 18.027], [7.398, 8.326, 21.898], [3.9, 1.612, 13.327], [7.289, 10.472, 12.707], [3.11, 1.538, 18.816], [5.683, 0.433, 18.59], [0.49, 8.276, 15.831], [5.97, 2.788, 14.454], [6.436, 8.54, 13.477], [1.892, 8.489, 17.004], [3.899, 7.844, 16.322], [7.474, 8.101, 16.416], [2.716, 0.086, 14.188], [0.613, 3.267, 18.293], [5.607, 7.026, 19.915], [9.444, 8.851, 16.716], [0.364, 6.59, 15.118], [4.06, 6.745, 17.923], [0.4, 10.142, 18.621], [7.303, 7.267, 11.928], [9.366, 5.906, 14.386], [10.185, 5.54, 17.714], [8.093, 7.138, 14.914], [2.098, 9.904, 11.673], [8.098, 1.32, 14.649], [5.657, 1.907, 16.898]]}, "structure_after_r2SCAN": {"cell_angstrom": [10.5, 10.5, 29.0], "elements": "O O O O O O Si Si Si O O O Si O Si Si Si Si O O O O O Si O O O Si O O Si O O O Si O O O Si O O Si O O O O O Si Si O Si O O O O O Si O O Si O Si O Si Si Si O O Si O O O O Hf Hf O Hf Hf O O Hf O O O Hf O O O O O O O Hf O Hf O O O O O Hf Hf O O O Hf Hf Hf O Hf O Hf O O O Hf O Hf O O O O O Hf O O O O O Hf O O Hf O Hf O O O Hf O O Hf Hf O O O O Ce Ti O Ce O Ti Ti Ce O O O O O O O Ti O O O Ce O", "tags": "110011000000110100011000011101011011011011000001000010111000010101010111122221121222212121222121212221222112111121121212212111122212111111112212111111111111111111111111", "positions_angstrom": [[10.074, 6.029, 12.47], [3.144, 5.645, 10.692], [2.245, 6.961, 5.874], [9.739, 0.756, 5.087], [0.81, 1.407, 10.958], [7.144, 10.254, 10.101], [4.377, 3.445, 6.655], [8.325, 4.834, 6.436], [2.793, 5.748, 6.802], [3.972, 4.904, 6.023], [1.731, 2.239, 8.725], [9.006, 8.667, 5.415], [6.352, 3.087, 15.69], [4.577, 9.148, 12.484], [6.05, 4.673, 8.663], [8.176, 0.332, 11.249], [5.438, 9.182, 6.491], [8.047, 7.608, 6.212], [8.058, 1.578, 6.858], [2.954, 2.993, 11.111], [3.794, 8.024, 10.212], [2.16, 9.079, 7.624], [0.265, 2.458, 6.664], [9.608, 6.411, 8.446], [4.755, 3.789, 8.215], [7.085, 3.797, 9.525], [3.296, 0.761, 16.316], [0.716, 10.32, 11.056], [3.973, 8.956, 5.816], [8.093, 4.508, 11.761], [6.451, 1.424, 6.736], [8.44, 1.929, 10.982], [1.974, 4.779, 12.991], [10.213, 9.863, 7.294], [8.734, 6.007, 11.56], [0.937, 4.096, 10.564], [1.187, 9.284, 5.217], [5.49, 5.984, 9.452], [5.404, 2.769, 13.05], [9.506, 5.06, 7.548], [9.208, 6.208, 10.005], [2.312, 4.494, 11.427], [5.422, 9.258, 8.134], [1.712, 4.614, 7.274], [3.032, 2.526, 6.541], [6.487, 8.022, 6.085], [5.645, 2.652, 6.024], [3.947, 6.537, 9.61], [9.346, 2.083, 5.998], [3.34, 6.514, 8.115], [2.411, 8.58, 6.088], [6.914, 4.845, 7.282], [8.469, 9.435, 15.065], [8.411, 7.38, 7.821], [0.768, 9.505, 9.696], [9.63, 10.07, 11.411], [1.591, 2.608, 10.276], [0.404, 7.352, 8.218], [8.251, 6.157, 5.498], [1.647, 2.975, 7.296], [6.047, 0.08, 5.932], [3.754, 9.364, 11.101], [5.942, 1.275, 8.268], [7.456, 3.241, 10.981], [10.173, 9.781, 5.673], [5.766, 10.453, 9.204], [8.738, 3.546, 5.514], [4.479, 0.021, 10.207], [0.667, 8.96, 8.238], [6.093, 2.651, 11.607], [4.713, 3.283, 15.534], [8.586, 9.201, 17.894], [10.308, 1.375, 16.558], [3.438, 4.256, 22.217], [10.435, 4.25, 22.223], [1.686, 0.114, 21.925], [1.691, 6.839, 23.318], [8.764, 7.774, 19.559], [10.668, 6.765, 19.678], [8.689, 5.365, 21.938], [3.478, 2.671, 17.058], [8.689, 0.116, 21.932], [6.94, 5.696, 23.749], [1.67, 2.836, 21.734], [5.187, 1.586, 23.318], [4.451, 6.372, 15.14], [3.436, 0.446, 23.735], [6.973, 7.468, 15.601], [6.935, 2.884, 23.702], [8.495, 6.686, 17.716], [3.446, 8.139, 23.681], [5.205, 8.088, 21.73], [1.682, 1.588, 23.317], [5.348, 9.083, 17.933], [5.196, 6.842, 23.317], [10.618, 0.903, 13.68], [10.442, 8.137, 23.695], [10.144, 4.015, 14.916], [3.442, 5.7, 23.741], [3.43, 2.886, 23.684], [6.942, 9.501, 22.213], [1.629, 8.143, 19.698], [10.438, 0.441, 23.743], [5.191, 0.116, 21.923], [6.946, 8.138, 23.693], [8.736, 2.917, 19.628], [10.784, 3.598, 16.813], [6.941, 4.25, 22.226], [6.933, 9.242, 20.038], [7.057, 5.248, 18.013], [3.45, 4.052, 20.146], [3.397, 4.76, 14.548], [6.933, 0.441, 23.741], [2.984, 6.68, 19.44], [5.008, 3.845, 17.956], [8.685, 1.588, 23.325], [8.935, 3.819, 17.876], [10.437, 9.5, 22.216], [1.808, 8.97, 14.454], [10.444, 5.694, 23.747], [5.195, 2.837, 21.736], [6.976, 4.474, 16.18], [5.193, 5.363, 21.933], [3.573, 10.081, 17.958], [4.611, 4.176, 13.092], [6.974, 4.14, 19.862], [9.165, 1.109, 18.97], [10.429, 2.884, 23.701], [8.683, 2.834, 21.74], [3.44, 9.505, 22.21], [10.278, 9.273, 19.993], [1.688, 5.362, 21.932], [5.22, 7.712, 19.562], [3.613, 9.174, 19.97], [1.636, 4.906, 19.357], [10.425, 4.019, 20.13], [5.189, 9.187, 15.036], [6.833, 1.713, 19.723], [5.132, 2.942, 19.672], [2.234, 3.562, 15.71], [1.685, 8.087, 21.732], [8.694, 6.841, 23.324], [10.335, -0.127, 17.923], [8.695, 8.086, 21.735], [4.438, 1.497, 13.378], [7.536, 10.573, 12.732], [4.329, 1.348, 18.652], [6.988, 0.227, 18.339], [1.609, 7.857, 15.8], [6.717, 2.755, 14.106], [6.864, 8.599, 13.572], [3.152, 8.315, 16.745], [5.136, 7.59, 16.208], [8.812, 7.856, 16.19], [3.458, -0.19, 14.146], [1.814, 3.025, 18.196], [6.992, 6.722, 19.794], [10.682, 8.578, 16.778], [1.784, 6.197, 14.988], [5.445, 6.57, 17.789], [1.687, 9.93, 18.494], [7.724, 7.159, 12.145], [10.717, 5.516, 14.094], [11.444, 5.303, 17.559], [9.754, 6.821, 15.058], [2.229, 9.848, 11.673], [9.039, 1.114, 14.559], [6.837, 1.743, 16.5]]}, "run_times": ["melt and quench of 2 cells with the learned potential PET-MAD, 64 runs (168 atoms): 2,435 to 5,540 s each on 4 vCPUs (AMD EPYC, Intel Xeon).", "r²SCAN relaxation, 128 runs (168 atoms): 388 to 6,854 s each on 16 vCPUs (AMD EPYC, Intel Xeon).", "HSE06 single point, 3 runs (168 atoms): 588 to 840 s each on 16 vCPUs (AMD EPYC)."]}